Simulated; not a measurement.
{"formula": "CsNiNpSe3", "space_group": "P2_1/m", "property": "orbital make-up of the electronic states", "method": {"name": "r²SCAN+rVV10, with Löwdin's projections of the states", "program": "our DFT code", "known_error": "In our tests on 61 crystals, our DFT code and VASP agreed within 0.05 eV on a centre and 1 point on a share nine times in ten, but another choice of orbitals often changes a share by 10 to 60% of itself, and typically moves a centre by 0.1 eV, or by 0.3 for an early metal's d and 0.7 for a metal's p."}, "notes": ["Our DFT code projects the states on free atoms' orbitals, made orthogonal by Löwdin's method, and our own script averages over energy, so counts and shares are approximate.", "A shell's centre is the mean energy of the middle 80% of its filled states, over all its element's atoms, and its marks are the means around their 10% and 90% points. Its count includes its share of the bonds, so a formally empty shell has one too.", "Energies are from the Fermi level, and states are counted down to −12 eV, or −17 for Cs 5p, Np 6d and Se 4p. A shell may have gaps between its marks, so its centre is a mean and needn't be a level. Weight in a distant band can pull a mark far out, and the centre too.", "In reality the 5f states of Np are much changed by spin–orbit coupling and by correlation, which are left out, so their figures are only a rough guide.", "Densities of states are of both spins, and are converged to about 5%, except beside narrow peaks and in dips. Those at the Fermi level are averaged over about 0.1 eV, so beside a steep edge they take in its tail.", "The empty d shell of Cs isn't projected on, though those of Ca, Sr and Ba are. So the other atoms' figures take in part of that weight, and can read up to about a fifth higher than they would beside one of those three.", "The rest of the states lies in shells that aren't named, such as most elements' outer s, or in no orbital, as between the atoms. Most metals' empty p shells aren't projected on, so their neighbours' counts and shares take in part of that weight.", "The d shell of Np is wide enough to take in part of the neighbours' states, so its weight in the filled states and at the Fermi level can be too high.", "These states are calculated without spin–orbit coupling, which would split Cs 5p and Se 4p.", "The remaining notes are on the crystal's structure and ground state.", "A partly filled 5f shell has several states in r²SCAN, and a calculation can end in one that is up to 0.1 eV per atom above the lowest, with another gap and another ranking of the magnetic orders.", "The ground state's moments on neptunium are the spins alone, without the orbital moments that spin–orbit coupling brings. The real moments on neptunium, and their order, may be quite different, or they may vanish.", "r²SCAN puts the filled 5f levels of neptunium too high and the empty ones too low, which can close a gap.", "Without a U, r²SCAN+rVV10 can turn an insulating sulfide or selenide with moments into a metal, as r²SCAN did GaV₄S₈ in our tests, though most such metals had no gap in HSE06 either.", "r²SCAN+rVV10 can give a metal moments that are too large, or that the real one lacks, and can choose the wrong order."], "caution": "The crystal's structure or ground state is in some doubt; see the notes after the results.", "structure": {"cell": {"a": 9.76, "b": 4.111, "c": 9.807, "beta": 111.36}, "sites": [["Cs", "2e", 0.2057, 0.25, 0.2426], ["Ni", "2e", 0.0782, 0.25, 0.5904], ["Np", "2e", 0.6758, 0.25, 0.1552], ["Se", "2e", 0.1232, 0.25, 0.8497], ["Se", "2e", 0.5307, 0.25, 0.8392], ["Se", "2e", 0.8195, 0.25, 0.4639]], "relaxed_in": "r²SCAN+rVV10", "starting_structure": "a calculated one from the Alexandria database"}, "values": {"filled_shells": {"Cs 5p": {"electrons_per_atom": 6.0, "centre_eV": -8.86, "lower_mark_eV": -9.2, "upper_mark_eV": -8.6}, "Ni 3d": {"electrons_per_atom": 8.7, "centre_eV": -2.16, "lower_mark_eV": -4.0, "upper_mark_eV": -0.7}, "Np 6d": {"electrons_per_atom": 2.2, "centre_eV": null, "lower_mark_eV": null, "upper_mark_eV": -1.5}, "Np 5f": {"electrons_per_atom": 4.1, "centre_eV": -0.75, "lower_mark_eV": -2.1, "upper_mark_eV": -0.3}, "Se 4p": {"electrons_per_atom": 4.7, "centre_eV": -2.84, "lower_mark_eV": -4.5, "upper_mark_eV": -1.2}}, "states_at_the_fermi_level_per_eV_per_atom": 0.29, "mean_states_per_eV_per_atom_in_ranges_from_the_fermi_level": {"−1.5 to 0 eV": 0.98, "−0.3 to 0 eV": 0.36, "0 to 0.3 eV": 0.26, "0 to 1.5 eV": 0.38}, "shares_at_the_fermi_level_percent": {"Np 5f": 46, "Ni 3d": 27, "Se 4p": 20, "Np 6d": 4, "the rest": 3}, "states_at_the_fermi_level_per_eV_per_atom_of_its_element": {"Ni 3d": 0.46, "Np 6d": 0.063, "Np 5f": 0.8, "Se 4p": 0.11}}, "ground_state": {"method": "r²SCAN+rVV10", "program": "our DFT code", "energy_above_hull_meV_per_atom": 17, "magnetic_order": "antiferromagnetic", "kind_of_order_is_decided_in_this_method": false}, "notes_on_the_results": {"notes": ["Part of Np 6d lies far down, among the s bands, which pull its lower mark down to −12.7 eV, and can pull its centre too, which comes out at −4.13 eV, so neither is given as a value.", "Within 1.5 eV of the Fermi level the density of states, per eV and atom and averaged over about 0.1 eV, is highest (1.88) at −0.65 eV. It stays above half of that from −1.28 to −0.38 eV. Within 1.5 eV of the Fermi level it is lowest (0.080) at +1.00 eV.", "The remaining notes are on the crystal's structure and ground state.", "The magnetic order is undecided, since the lowest states are too close to rank with confidence."]}, "run_times": {"this_property": ["Our DFT code, r²SCAN+rVV10 single point with density of states, with its SCF unconverged (24 atoms, 108 k-points, 384-point k-mesh for the density of states, spin-polarised): 11 min on 16 vCPUs (Intel Xeon).", "Our DFT code, r²SCAN+rVV10 single point with density of states (24 atoms, 108 k-points, 384-point k-mesh for the density of states, spin-polarised): 27 min on 32 vCPUs (Intel Xeon).", "Together these used 18 vCPU-hours."]}}